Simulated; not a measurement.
{"formula": "RbYSe2", "space_group": "P6_3/mmc", "property": "band gap", "method": {"name": "HSE06, without phonons or spin–orbit coupling, but for the values that name the coupling", "program": "dft", "known_error": "In our tests on 150 semiconductors to which it gave 1 to 4 eV, HSE06 missed the measured gap by 0.3 eV on average, and was up to about 1 eV too narrow in ionic ones."}, "notes": ["HSE06's band edges were sought on its k-mesh, at points where the ground state's bands lie at or near their edges, and where its own levels pointed to a narrower gap. So a place that symmetry doesn't fix is usually taken from those bands, and is only rough.", "The change that spin–orbit coupling makes to the gap is from HSE06 made self-consistent with it.", "In our tests on 16 gaps under 4 eV, HSE06 with the coupling was 0.2 eV narrower than measured on average, and it can be 1 eV narrower in an ionic crystal.", "Coordinates of k are in the reciprocal axes of the conventional cell."], "structure": {"cell": {"a": 4.195, "c": 15.813}, "sites": [["Rb", "2c", "1/3", "2/3", 0.25], ["Y", "2a", 0, 0, 0], ["Se", "4f", "1/3", "2/3", 0.5989]], "relaxed_in": "r²SCAN+rVV10", "starting_structure": "a calculated one from the Alexandria database"}, "values": {"band_gap_eV": 2.82, "gap_type": "indirect", "valence_top_at": "Γ", "conduction_bottom_at": "M", "least_direct_gap_eV": 3.62, "least_direct_gap_at": "near k = (0.32, 0, 0)", "band_gap_with_spin_orbit_eV": 2.67, "least_direct_gap_with_spin_orbit_eV": 3.52}, "ground_state": {"method": "r²SCAN+rVV10", "program": "dft", "energy_above_hull_meV_per_atom": 0, "band_gap_eV": 2.33, "magnetic_order": "none"}, "run_times": {"this_property": ["HSE06 single point with band energies, 2 runs (8 atoms): 34 s (72 k-points, bands at 1 k-point) and 36 s (54 k-points, bands at 3 k-points) on 16 vCPUs (Intel Xeon).", "r²SCAN+SOC single point with band energies (8 atoms, 50 k-points, with a search for the band edges over many further k-points): 4 s on 16 vCPUs (Intel Xeon).", "HSE06+SOC single point with band energies (8 atoms, 54 k-points, bands at 2 k-points): 39 s on 32 vCPUs (AMD EPYC).", "r²SCAN single point, 2 runs (8 atoms): 9 s (72 k-points) and 9 s (243 k-points) on 4 vCPUs (Intel Xeon).", "r²SCAN single point with band energies, 2 runs (8 atoms, 72 k-points): 14 s (bands at 18 k-points) and 18 s (bands at 47 k-points) on 4 vCPUs (Intel Xeon).", "Together these used 44 vCPU-minutes."]}}